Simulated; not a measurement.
{"material": "amorphous Al₁O₀.₃₃N₀.₇₈ on Ge", "family": "amorphous insulators on silicon, germanium and other cubic channels", "design": {"channel": "Ge", "host": "Al", "guest": null, "share": 0.1, "nitrogen": 0.7}, "what": "one periodic stack of amorphous Al₁O₀.₃₃N₀.₇₈ and Ge(001), with two interfaces", "formula": "Al82Ge88N72O31", "method": "A stack is periodic, with two abrupt interfaces on Ge(001), and has no native oxide, interlayer, hydrogen or fixed charge. The insulator has just enough extra anions to take the electrons of the faces' cut bonds. The insulator was melted and quenched between the faces by the learned potential PET-MAD, with every mass set to 25 u, under restraints that keep the channel whole, its back bonds free of anions, the anions apart and the film unpolarised. Then r²SCAN relaxed it for up to about eight steps at one k-point, with the channel's inner planes held, and lined up the two sides by the potentials at their atoms. The insulator's edges are medians over 6 cells of the glass alone, which PET-MAD quenched and r²SCAN relaxed. They are from PBE0 with 1/ε∞ of exact exchange, in one snapshot of PET-MAD's zero-point and 300 K vibrations. The channel's edges are HSE06's at r²SCAN's lattice, with the valence edge raised as spin–orbit coupling raises r²SCAN's. The code is our DFT code, but for the channel's lattice and spin–orbit shift and the glass's ε∞, which are VASP's.", "check_against_measurements": {"summary": "This method failed its check, against internal photoemission from one group on 12 channels and photoemission from seven groups on silicon. Between channels, a change in the insulator's conduction edge over the channel's valence edge was 0.68 eV off (root mean square), where 0.5 was allowed and predicting no change gives 0.70. A change of insulator was 0.69 eV off for electrons, against 0.64, and 0.87 for holes, against 0.92. Without silica, both were about twice as far off as predicting no change. Against internal photoemission, the conduction edges of insulators other than silica lay 0.5 eV too low on silicon, on average, and 0.5 eV too high on germanium. Barriers for holes were 0.7 eV too high on average, and Al₂O₃'s and HfO₂'s on silicon 0.9 to 2.3 eV too high. Nine of the alloy channels weren't compared, SiGe among them. The channel's gap, which the barrier for electrons subtracts, is unchecked, as are the density, the permittivity and the bonds.", "properties": {}}, "caveats": ["The potential feels no long-range field, and it sets where the ions near the interface end up, and so the interface's dipole. Melting eight pairs again in r²SCAN moved their mean barriers by up to 0.7 eV, and the standard errors leave that out.", "A stack has a gap if r²SCAN gives it over 0.3 eV at its one k-point. The others are averaged in, and the mean is unsound if they are the majority.", "By our own rule, a cell is partly crystallised if its cations' strongest Bragg peak is over half a perfect crystal's. Glassy ones have 0.15 to 0.4 of it, and some lie between.", "The hybrid's gaps of these glasses can miss those of real films by about 2 eV either way. Silica's is 9.9 eV against a measured 8.9 (Afanas'ev and Stesmans, 2000)."], "this_stack": {"electron_barrier_ev": null, "hole_barrier_ev": null, "r2scan_gap_at_one_k_point_ev": 0.033}, "mean_of_all_stacks": {"electron_barrier_ev": null, "hole_barrier_ev": null, "percent_with_a_gap": 10.0}, "partly_crystallised": false, "strongest_bragg_peak_of_the_cations": 0.289, "mean_atom_of_the_channel_faces": {"bonds_to_insulator_anions": 1.688, "bonds_to_insulator_cations": 0.188, "bonds_along_the_face": 0.25, "share_with_under_four_bonds": 0.062}, "largest_force_left_ev_angstrom": 0.066, "quench_ps": 13.8, "structure_from_learned_potential": {"lattice_angstrom": [[11.361, 0.0, 0.0], [0.0, 11.361, 0.0], [0.0, 0.0, 33.182]], "sites_fractional": [["Ge", 0.0537, 0.074, 0.4295], ["Ge", 0.2169, 0.2302, 0.4348], ["Ge", 0.0391, 0.5575, 0.4371], ["Ge", 0.2578, 0.7517, 0.4237], ["Ge", 0.5176, 0.0442, 0.4385], ["Ge", 0.7388, 0.2502, 0.4181], ["Ge", 0.5478, 0.5486, 0.4272], ["Ge", 0.7473, 0.7556, 0.4254], ["Ge", 0.1221, 0.3833, 0.3914], ["Ge", 0.371, 0.1393, 0.3899], ["Ge", 0.1278, 0.8948, 0.3882], ["Ge", 0.3944, 0.6389, 0.381], ["Ge", 0.6222, 0.3907, 0.3802], ["Ge", 0.8865, 0.1292, 0.3828], ["Ge", 0.616, 0.8892, 0.3886], ["Ge", 0.8953, 0.644, 0.3848], ["Ge", 0.0046, 0.2614, 0.3424], ["Ge", 0.2591, 0.0062, 0.3439], ["Ge", 0.0126, 0.7659, 0.3417], ["Ge", 0.2554, 0.5025, 0.3453], ["Ge", 0.4976, 0.2544, 0.3428], ["Ge", 0.7528, 0.0014, 0.3442], ["Ge", 0.5102, 0.7641, 0.34], ["Ge", 0.7629, 0.5106, 0.3427], ["Ge", 0.125, 0.125, 0.2996], ["Ge", 0.375, 0.375, 0.2996], ["Ge", 0.125, 0.625, 0.2996], ["Ge", 0.375, 0.875, 0.2996], ["Ge", 0.625, 0.125, 0.2996], ["Ge", 0.875, 0.375, 0.2996], ["Ge", 0.625, 0.625, 0.2996], ["Ge", 0.875, 0.875, 0.2996], ["Ge", 0.0, 0.0, 0.2568], ["Ge", 0.25, 0.25, 0.2568], ["Ge", 0.0, 0.5, 0.2568], ["Ge", 0.25, 0.75, 0.2568], ["Ge", 0.5, 0.0, 0.2568], ["Ge", 0.75, 0.25, 0.2568], ["Ge", 0.5, 0.5, 0.2568], ["Ge", 0.75, 0.75, 0.2568], ["Ge", 0.125, 0.375, 0.214], ["Ge", 0.375, 0.125, 0.214], ["Ge", 0.125, 0.875, 0.214], ["Ge", 0.375, 0.625, 0.214], ["Ge", 0.625, 0.375, 0.214], ["Ge", 0.875, 0.125, 0.214], ["Ge", 0.625, 0.875, 0.214], ["Ge", 0.875, 0.625, 0.214], ["Ge", 0.0, 0.25, 0.1712], ["Ge", 0.25, 0.0, 0.1712], ["Ge", 0.0, 0.75, 0.1712], ["Ge", 0.25, 0.5, 0.1712], ["Ge", 0.5, 0.25, 0.1712], ["Ge", 0.75, 0.0, 0.1712], ["Ge", 0.5, 0.75, 0.1712], ["Ge", 0.75, 0.5, 0.1712], ["Ge", 0.125, 0.125, 0.1284], ["Ge", 0.375, 0.375, 0.1284], ["Ge", 0.125, 0.625, 0.1284], ["Ge", 0.375, 0.875, 0.1284], ["Ge", 0.625, 0.125, 0.1284], ["Ge", 0.875, 0.375, 0.1284], ["Ge", 0.625, 0.625, 0.1284], ["Ge", 0.875, 0.875, 0.1284], ["Ge", 0.9947, 0.0008, 0.0841], ["Ge", 0.2541, 0.2453, 0.0876], ["Ge", 0.0062, 0.4989, 0.0869], ["Ge", 0.2482, 0.7452, 0.0855], ["Ge", 0.5113, 0.9954, 0.0846], ["Ge", 0.7428, 0.2494, 0.0834], ["Ge", 0.5022, 0.4985, 0.0818], ["Ge", 0.7484, 0.7465, 0.0851], ["Ge", 0.1242, 0.3638, 0.0463], ["Ge", 0.3942, 0.138, 0.0464], ["Ge", 0.1201, 0.869, 0.0444], ["Ge", 0.3623, 0.6148, 0.0408], ["Ge", 0.626, 0.373, 0.0343], ["Ge", 0.8511, 0.1087, 0.0401], ["Ge", 0.6233, 0.8594, 0.0389], ["Ge", 0.8742, 0.6157, 0.0444], ["Ge", 0.9628, 0.2673, 0.0097], ["Ge", 0.2764, 0.9908, 0.0139], ["Ge", 0.9691, 0.7632, 0.0009], ["Ge", 0.2515, 0.4671, 0.9974], ["Ge", 0.4734, 0.2723, 0.9903], ["Ge", 0.7551, 0.9609, 0.9883], ["Ge", 0.4691, 0.7529, 0.9978], ["Ge", 0.8221, 0.442, 0.0024], ["N", 0.0016, 0.6938, 0.9505], ["N", 0.1025, 0.7173, 0.5407], ["Al", 0.0165, 0.622, 0.7695], ["N", 0.3077, 0.0846, 0.6077], ["O", 0.6641, 0.1718, 0.8107], ["Al", 0.6516, 0.9179, 0.6285], ["N", 0.2308, 0.9206, 0.5366], ["Al", 0.3717, 0.8977, 0.5052], ["N", 0.3485, 0.007, 0.6915], ["Al", 0.855, 0.9718, 0.4908], ["N", 0.5554, 0.1038, 0.5715], ["Al", 0.6646, 0.3244, 0.7948], ["N", 0.8222, 0.8573, 0.748], ["N", 0.2579, 0.2423, 0.9041], ["Al", 0.484, 0.0921, 0.6982], ["Al", 0.2845, 0.914, 0.9431], ["Al", 0.4598, 0.028, 0.6098], ["Al", 0.7672, 0.5326, 0.707], ["Al", 0.1382, 0.1551, 0.9381], ["N", 0.4762, 0.2623, 0.7144], ["O", 0.6041, 0.5, 0.6962], ["Al", 0.0824, 0.8806, 0.6506], ["O", 0.3425, 0.8097, 0.4631], ["N", 0.2797, 0.7525, 0.8408], ["N", 0.3662, 0.8715, 0.9879], ["N", 0.4701, 0.334, 0.6253], ["N", 0.1673, 0.4859, 0.9492], ["N", 0.68, 0.9827, 0.9393], ["Al", 0.5077, 0.1784, 0.8252], ["O", 0.8726, 0.1273, 0.6984], ["Al", 0.6666, 0.8922, 0.73], ["Al", 0.9261, 0.5309, 0.6464], ["Al", 0.4314, 0.9708, 0.7722], ["Al", 0.1807, 0.821, 0.8012], ["O", 0.467, 0.4826, 0.5581], ["Al", 0.2994, 0.3977, 0.92], ["N", 0.7207, 0.4549, 0.522], ["Al", 0.307, 0.5291, 0.4722], ["Al", 0.5917, 0.2228, 0.6194], ["O", 0.8803, 0.428, 0.685], ["N", 0.8593, 0.5797, 0.753], ["O", 0.7449, 0.7218, 0.9181], ["N", 0.3309, 0.4991, 0.6771], ["Al", 0.7464, 0.5637, 0.8469], ["Al", 0.6392, 0.8263, 0.8317], ["O", 0.7665, 0.4289, 0.8185], ["N", 0.0824, 0.0402, 0.6564], ["N", 0.0104, 0.8479, 0.6033], ["Al", 0.7302, 0.2824, 0.506], ["Al", 0.9554, 0.6949, 0.518], ["N", 0.075, 0.6027, 0.6417], ["Al", 0.2264, 0.5328, 0.6325], ["Al", 0.304, 0.4982, 0.561], ["N", 0.5152, 0.8466, 0.7948], ["Al", 0.9915, 0.1587, 0.7864], ["N", 0.5244, 0.6345, 0.6302], ["N", 0.8949, 0.5928, 0.8703], ["Al", 0.8721, 0.6256, 0.9243], ["Al", 0.484, 0.4822, 0.8379], ["Al", 0.945, 0.9232, 0.7769], ["N", 0.9027, 0.0483, 0.8167], ["N", 0.9209, 0.8698, 0.8816], ["N", 0.1535, 0.96, 0.8328], ["Al", 0.0126, 0.0664, 0.7045], ["O", 0.4969, 0.8755, 0.6141], ["Al", 0.028, 0.4078, 0.937], ["N", 0.9953, 0.0492, 0.4782], ["Al", 0.4728, 0.1579, 0.526], ["N", 0.8067, 0.1291, 0.5206], ["Al", 0.4661, 0.6004, 0.681], ["N", 0.6809, 0.9552, 0.8603], ["Al", 0.6894, 0.6542, 0.6276], ["N", 0.133, 0.2138, 0.8098], ["O", 0.8791, 0.4812, 0.9498], ["O", 0.9653, 0.2236, 0.6148], ["N", 0.368, 0.972, 0.8991], ["Al", 0.2531, 0.7537, 0.5512], ["Al", 0.436, 0.7463, 0.831], ["N", 0.1603, 0.841, 0.9181], ["Al", 0.8551, 0.8179, 0.579], ["Al", 0.4406, 0.7343, 0.5962], ["N", 0.0469, 0.1146, 0.893], ["Al", 0.5514, 0.4397, 0.5146], ["N", 0.0209, 0.3557, 0.8831], ["N", 0.7317, 0.3533, 0.7445], ["N", 0.1358, 0.6157, 0.7342], ["O", 0.7143, 0.7938, 0.602], ["N", 0.688, 0.6142, 0.446], ["Al", 0.2322, 0.0691, 0.5591], ["Al", 0.7619, 0.0904, 0.8436], ["O", 0.1312, 0.5887, 0.8773], ["Al", 0.3882, 0.1364, 0.9116], ["N", 0.4023, 0.7064, 0.7175], ["N", 0.3671, 0.381, 0.9722], ["N", 0.7224, 0.2618, 0.6645], ["N", 0.0555, 0.0359, 0.7546], ["N", 0.8951, 0.8878, 0.973], ["Al", 0.8383, 0.7992, 0.6905], ["Al", 0.9106, 0.7435, 0.8445], ["Al", 0.247, 0.088, 0.659], ["O", 0.6896, 0.5127, 0.6029], ["Al", 0.0385, 0.6829, 0.5917], ["N", 0.934, 0.583, 0.4776], ["O", 0.788, 0.88, 0.4549], ["N", 0.3854, 0.1227, 0.7911], ["Al", 0.3787, 0.3397, 0.6755], ["Al", 0.5905, 0.6725, 0.9095], ["O", 0.4111, 0.7799, 0.5432], ["N", 0.9637, 0.2994, 0.7565], ["N", 0.472, 0.6074, 0.8046], ["O", 0.0556, 0.0567, 0.5632], ["Al", 0.2841, 0.6174, 0.8726], ["Al", 0.3161, 0.2618, 0.6029], ["N", 0.0148, 0.7681, 0.7987], ["O", 0.6111, 0.5421, 0.8748], ["N", 0.8853, 0.6542, 0.5688], ["N", 0.5116, 0.1892, 0.9468], ["N", 0.0098, 0.2551, 0.9569], ["Al", 0.0462, 0.3437, 0.5849], ["N", 0.7548, 0.7162, 0.8228], ["N", 0.7919, 0.3414, 0.4576], ["Al", 0.9713, 0.0669, 0.6112], ["Al", 0.103, 0.6913, 0.6887], ["Al", 0.1334, 0.2353, 0.8649], ["Al", 0.6196, 0.339, 0.7033], ["Al", 0.8067, 0.51, 0.5664], ["Al", 0.9259, 0.2215, 0.9038], ["N", 0.907, 0.8622, 0.5276], ["N", 0.5324, 0.7809, 0.8747], ["N", 0.7771, 0.1825, 0.8912], ["Al", 0.5272, 0.9418, 0.8879], ["Al", 0.9759, 0.1528, 0.5211], ["O", 0.7174, 0.2628, 0.5858], ["O", 0.3082, 0.6588, 0.9225], ["N", 0.3148, 0.2065, 0.5411], ["Al", 0.0194, 0.4977, 0.857], ["O", 0.6437, 0.7265, 0.7384], ["Al", 0.0099, 0.9974, 0.8575], ["O", 0.5412, 0.6767, 0.9592], ["N", 0.2945, 0.6425, 0.5926], ["O", 0.3596, 0.4747, 0.8737], ["Al", 0.0642, 0.8922, 0.547], ["Al", 0.7671, 0.8854, 0.9035], ["N", 0.2667, 0.3874, 0.757], ["Al", 0.1202, 0.3501, 0.7769], ["Al", 0.8282, 0.3063, 0.6214], ["Al", 0.7233, 0.1105, 0.5679], ["N", 0.802, 0.0318, 0.6105], ["N", 0.1926, 0.6148, 0.4441], ["N", 0.4607, 0.0276, 0.4892], ["Al", 0.3941, 0.2862, 0.7662], ["N", 0.2778, 0.9041, 0.7641], ["N", 0.2126, 0.3994, 0.5975], ["Al", 0.7464, 0.085, 0.6643], ["N", 0.4656, 0.5027, 0.4708], ["N", 0.2239, 0.0533, 0.967], ["O", 0.5664, 0.2803, 0.5105], ["Al", 0.8668, 0.4265, 0.7751], ["N", 0.245, 0.4601, 0.5133], ["N", 0.8066, 0.6461, 0.6669], ["Al", 0.7894, 0.5015, 0.4731], ["O", 0.5547, 0.0014, 0.7366], ["N", 0.5059, 0.3397, 0.8095], ["O", 0.2052, 0.805, 0.6729], ["N", 0.5732, 0.0792, 0.6502], ["Al", 0.6445, 0.1386, 0.9186], ["N", 0.913, 0.4338, 0.601], ["O", 0.9929, 0.8094, 0.6883], ["Al", 0.7769, 0.7125, 0.7687], ["Al", 0.535, 0.4792, 0.6066], ["Al", 0.3133, 0.8538, 0.7102], ["Al", 0.1543, 0.657, 0.9296], ["Al", 0.2055, 0.3079, 0.5168], ["Al", 0.2701, 0.53, 0.7295], ["Al", 0.2439, 0.8878, 0.8716], ["Al", 0.0046, 0.8514, 0.9286], ["O", 0.5183, 0.1247, 0.8756], ["Al", 0.2119, 0.0569, 0.7904], ["O", 0.2655, 0.2443, 0.6603], ["N", 0.7243, 0.9122, 0.6782], ["O", 0.0315, 0.4841, 0.8023], ["N", 0.0544, 0.2845, 0.5334], ["Al", 0.5011, 0.7037, 0.7611], ["O", 0.6415, 0.1427, 0.442], ["Al", 0.8499, 0.2855, 0.7111]]}, "structure_after_r2scan": {"lattice_angstrom": [[11.361, 0.0, 0.0], [0.0, 11.361, 0.0], [0.0, 0.0, 33.182]], "sites_fractional": [["Ge", 0.0498, 0.0707, 0.432], ["Ge", 0.2113, 0.2262, 0.438], ["Ge", 0.0368, 0.5484, 0.4399], ["Ge", 0.2542, 0.7427, 0.4258], ["Ge", 0.5129, 0.0345, 0.441], ["Ge", 0.7339, 0.2427, 0.4215], ["Ge", 0.5442, 0.5415, 0.43], ["Ge", 0.7423, 0.746, 0.4284], ["Ge", 0.1226, 0.3767, 0.3897], ["Ge", 0.3647, 0.1375, 0.3902], ["Ge", 0.1248, 0.8879, 0.3886], ["Ge", 0.393, 0.6323, 0.3817], ["Ge", 0.6188, 0.3867, 0.3808], ["Ge", 0.8809, 0.1257, 0.3826], ["Ge", 0.6135, 0.8822, 0.3889], ["Ge", 0.8882, 0.6399, 0.3845], ["Ge", 0.0021, 0.2567, 0.3424], ["Ge", 0.2556, 0.0038, 0.3444], ["Ge", 0.01, 0.7607, 0.3421], ["Ge", 0.2534, 0.5001, 0.3451], ["Ge", 0.4956, 0.2502, 0.3433], ["Ge", 0.7486, 0.9973, 0.3443], ["Ge", 0.5072, 0.7598, 0.3404], ["Ge", 0.7592, 0.5063, 0.343], ["Ge", 0.125, 0.125, 0.2996], ["Ge", 0.375, 0.375, 0.2996], ["Ge", 0.125, 0.625, 0.2996], ["Ge", 0.375, 0.875, 0.2996], ["Ge", 0.625, 0.125, 0.2996], ["Ge", 0.875, 0.375, 0.2996], ["Ge", 0.625, 0.625, 0.2996], ["Ge", 0.875, 0.875, 0.2996], ["Ge", 0.0, 0.0, 0.2568], ["Ge", 0.25, 0.25, 0.2568], ["Ge", 0.0, 0.5, 0.2568], ["Ge", 0.25, 0.75, 0.2568], ["Ge", 0.5, 0.0, 0.2568], ["Ge", 0.75, 0.25, 0.2568], ["Ge", 0.5, 0.5, 0.2568], ["Ge", 0.75, 0.75, 0.2568], ["Ge", 0.125, 0.375, 0.214], ["Ge", 0.375, 0.125, 0.214], ["Ge", 0.125, 0.875, 0.214], ["Ge", 0.375, 0.625, 0.214], ["Ge", 0.625, 0.375, 0.214], ["Ge", 0.875, 0.125, 0.214], ["Ge", 0.625, 0.875, 0.214], ["Ge", 0.875, 0.625, 0.214], ["Ge", 0.0, 0.25, 0.1712], ["Ge", 0.25, 0.0, 0.1712], ["Ge", 0.0, 0.75, 0.1712], ["Ge", 0.25, 0.5, 0.1712], ["Ge", 0.5, 0.25, 0.1712], ["Ge", 0.75, 0.0, 0.1712], ["Ge", 0.5, 0.75, 0.1712], ["Ge", 0.75, 0.5, 0.1712], ["Ge", 0.125, 0.125, 0.1284], ["Ge", 0.375, 0.375, 0.1284], ["Ge", 0.125, 0.625, 0.1284], ["Ge", 0.375, 0.875, 0.1284], ["Ge", 0.625, 0.125, 0.1284], ["Ge", 0.875, 0.375, 0.1284], ["Ge", 0.625, 0.625, 0.1284], ["Ge", 0.875, 0.875, 0.1284], ["Ge", 0.9966, 0.9992, 0.085], ["Ge", 0.2539, 0.246, 0.088], ["Ge", 0.0054, 0.4995, 0.0875], ["Ge", 0.2516, 0.744, 0.0863], ["Ge", 0.5104, 0.996, 0.0849], ["Ge", 0.742, 0.2492, 0.0838], ["Ge", 0.5022, 0.4978, 0.0821], ["Ge", 0.7472, 0.747, 0.0857], ["Ge", 0.1229, 0.3636, 0.047], ["Ge", 0.394, 0.1391, 0.0466], ["Ge", 0.1216, 0.8652, 0.0456], ["Ge", 0.3615, 0.6129, 0.041], ["Ge", 0.6235, 0.3711, 0.0346], ["Ge", 0.8554, 0.1092, 0.0423], ["Ge", 0.6257, 0.8635, 0.0392], ["Ge", 0.8725, 0.6159, 0.0454], ["Ge", 0.9606, 0.2686, 0.011], ["Ge", 0.2749, 0.991, 0.0148], ["Ge", 0.9718, 0.759, 0.0028], ["Ge", 0.2496, 0.4638, 0.9982], ["Ge", 0.4717, 0.2696, 0.99], ["Ge", 0.7659, 0.9644, 0.991], ["Ge", 0.4698, 0.7549, 0.9997], ["Ge", 0.8196, 0.4415, 0.0044], ["N", 0.9964, 0.6886, 0.9519], ["N", 0.0986, 0.7036, 0.5434], ["Al", 0.0094, 0.6151, 0.7715], ["N", 0.3027, 0.0703, 0.61], ["O", 0.6569, 0.1642, 0.8113], ["Al", 0.6479, 0.9045, 0.6302], ["N", 0.2266, 0.9063, 0.5391], ["Al", 0.3674, 0.8842, 0.5079], ["N", 0.3401, 0.9928, 0.6941], ["Al", 0.85, 0.9599, 0.4938], ["N", 0.5503, 0.0911, 0.5736], ["Al", 0.6574, 0.3175, 0.7965], ["N", 0.8152, 0.8482, 0.75], ["N", 0.2512, 0.2361, 0.905], ["Al", 0.477, 0.0822, 0.7004], ["Al", 0.279, 0.9101, 0.9442], ["Al", 0.4554, 0.0154, 0.6115], ["Al", 0.7602, 0.5197, 0.7097], ["Al", 0.1313, 0.1509, 0.939], ["N", 0.4687, 0.251, 0.7165], ["O", 0.5964, 0.4873, 0.6978], ["Al", 0.075, 0.8681, 0.6528], ["O", 0.3398, 0.7999, 0.4646], ["N", 0.2721, 0.7449, 0.8416], ["N", 0.3631, 0.8704, 0.9893], ["N", 0.4632, 0.3211, 0.627], ["N", 0.1624, 0.4801, 0.9503], ["N", 0.6924, 0.9861, 0.943], ["Al", 0.5009, 0.1706, 0.826], ["O", 0.8652, 0.1174, 0.7008], ["Al", 0.6601, 0.8824, 0.732], ["Al", 0.9196, 0.5171, 0.649], ["Al", 0.4243, 0.9619, 0.7738], ["Al", 0.1711, 0.8142, 0.8027], ["O", 0.4615, 0.47, 0.56], ["Al", 0.2929, 0.3907, 0.921], ["N", 0.715, 0.4434, 0.5246], ["Al", 0.3028, 0.5173, 0.4739], ["Al", 0.5863, 0.2108, 0.6218], ["O", 0.8734, 0.4151, 0.6871], ["N", 0.8527, 0.5712, 0.755], ["O", 0.7383, 0.7196, 0.9204], ["N", 0.3239, 0.4861, 0.6789], ["Al", 0.7387, 0.556, 0.8493], ["Al", 0.6334, 0.8178, 0.8336], ["O", 0.7585, 0.4221, 0.8203], ["N", 0.0749, 0.0277, 0.6586], ["N", 0.0037, 0.8353, 0.6053], ["Al", 0.7256, 0.2714, 0.5104], ["Al", 0.9519, 0.6823, 0.5209], ["N", 0.0686, 0.5888, 0.6438], ["Al", 0.2201, 0.5194, 0.6347], ["Al", 0.2985, 0.4856, 0.5632], ["N", 0.5078, 0.8382, 0.7968], ["Al", 0.9855, 0.1508, 0.7879], ["N", 0.5186, 0.6225, 0.6326], ["N", 0.887, 0.5866, 0.8726], ["Al", 0.865, 0.6219, 0.9264], ["Al", 0.4775, 0.4741, 0.8402], ["Al", 0.9377, 0.915, 0.7791], ["N", 0.8956, 0.0412, 0.818], ["N", 0.9141, 0.8648, 0.8837], ["N", 0.146, 0.9521, 0.8344], ["Al", 0.0048, 0.055, 0.7066], ["O", 0.4927, 0.8629, 0.6157], ["Al", 0.0226, 0.4027, 0.9381], ["N", 0.988, 0.0411, 0.4795], ["Al", 0.4682, 0.1464, 0.5286], ["N", 0.8015, 0.1156, 0.5228], ["Al", 0.4602, 0.5847, 0.6831], ["N", 0.6733, 0.9491, 0.8621], ["Al", 0.6834, 0.6411, 0.6302], ["N", 0.1276, 0.206, 0.8111], ["O", 0.8738, 0.477, 0.9515], ["O", 0.9585, 0.2093, 0.6165], ["N", 0.3584, 0.966, 0.8994], ["Al", 0.2487, 0.7394, 0.5537], ["Al", 0.429, 0.7379, 0.8329], ["N", 0.1552, 0.8341, 0.9204], ["Al", 0.8498, 0.8025, 0.5806], ["Al", 0.4358, 0.7213, 0.5983], ["N", 0.0395, 0.1098, 0.8942], ["Al", 0.5459, 0.4278, 0.5168], ["N", 0.014, 0.35, 0.8842], ["N", 0.7248, 0.3454, 0.7461], ["N", 0.1299, 0.6089, 0.7368], ["O", 0.7099, 0.7797, 0.6041], ["N", 0.6851, 0.6047, 0.4487], ["Al", 0.2266, 0.0548, 0.5613], ["Al", 0.7553, 0.0846, 0.8446], ["O", 0.1229, 0.5829, 0.8786], ["Al", 0.3804, 0.1302, 0.9129], ["N", 0.3914, 0.6859, 0.7209], ["N", 0.3636, 0.3773, 0.9726], ["N", 0.7134, 0.2487, 0.6661], ["N", 0.0504, 0.0272, 0.7565], ["N", 0.9024, 0.8867, 0.9767], ["Al", 0.831, 0.7866, 0.6929], ["Al", 0.9032, 0.7377, 0.8467], ["Al", 0.2386, 0.075, 0.6609], ["O", 0.6829, 0.4998, 0.6053], ["Al", 0.033, 0.6696, 0.5943], ["N", 0.9304, 0.5723, 0.4795], ["O", 0.7801, 0.8694, 0.4579], ["N", 0.3775, 0.1141, 0.7925], ["Al", 0.3717, 0.3279, 0.6776], ["Al", 0.584, 0.6693, 0.9113], ["O", 0.4067, 0.7659, 0.545], ["N", 0.9574, 0.2915, 0.7585], ["N", 0.4669, 0.5991, 0.8072], ["O", 0.0498, 0.0425, 0.5651], ["Al", 0.2753, 0.6088, 0.8731], ["Al", 0.3111, 0.2487, 0.6052], ["N", 0.0068, 0.7612, 0.8008], ["O", 0.6041, 0.5367, 0.8777], ["N", 0.8805, 0.6401, 0.5705], ["N", 0.5061, 0.184, 0.9465], ["N", 0.0033, 0.2505, 0.9579], ["Al", 0.04, 0.331, 0.5875], ["N", 0.7482, 0.7078, 0.8249], ["N", 0.7879, 0.3293, 0.4614], ["Al", 0.9636, 0.0525, 0.6131], ["Al", 0.095, 0.6786, 0.6905], ["Al", 0.1262, 0.2297, 0.8661], ["Al", 0.6126, 0.3267, 0.7051], ["Al", 0.8007, 0.4971, 0.5693], ["Al", 0.9186, 0.2169, 0.9049], ["N", 0.9043, 0.8489, 0.5295], ["N", 0.5248, 0.7764, 0.876], ["N", 0.7699, 0.1801, 0.8911], ["Al", 0.5129, 0.94, 0.8836], ["Al", 0.9711, 0.1401, 0.5244], ["O", 0.7121, 0.2496, 0.5874], ["O", 0.3019, 0.6517, 0.9228], ["N", 0.309, 0.1924, 0.5433], ["Al", 0.0112, 0.4921, 0.8586], ["O", 0.6361, 0.7169, 0.7408], ["Al", 0.0023, 0.9917, 0.8591], ["O", 0.5347, 0.6741, 0.9609], ["N", 0.2908, 0.6286, 0.5948], ["O", 0.3513, 0.4669, 0.875], ["Al", 0.0605, 0.8773, 0.5502], ["Al", 0.7599, 0.8824, 0.9055], ["N", 0.2615, 0.3838, 0.7598], ["Al", 0.1144, 0.3436, 0.7786], ["Al", 0.8219, 0.2922, 0.6237], ["Al", 0.7175, 0.0966, 0.5701], ["N", 0.7939, 0.0193, 0.613], ["N", 0.1894, 0.6052, 0.4461], ["N", 0.4564, 0.0161, 0.4914], ["Al", 0.3864, 0.2803, 0.7682], ["N", 0.272, 0.894, 0.7652], ["N", 0.2061, 0.3859, 0.5993], ["Al", 0.7386, 0.0728, 0.667], ["N", 0.4617, 0.492, 0.4726], ["N", 0.2224, 0.0516, 0.9674], ["O", 0.5614, 0.2686, 0.5124], ["Al", 0.8623, 0.4189, 0.7777], ["N", 0.2417, 0.4471, 0.515], ["N", 0.8007, 0.6331, 0.6694], ["Al", 0.7854, 0.4905, 0.4762], ["O", 0.5477, 0.9913, 0.7382], ["N", 0.4988, 0.3318, 0.8115], ["O", 0.1982, 0.7919, 0.6745], ["N", 0.5643, 0.0669, 0.6525], ["Al", 0.6419, 0.1314, 0.9202], ["N", 0.9065, 0.4201, 0.6036], ["O", 0.9852, 0.7966, 0.69], ["Al", 0.77, 0.7036, 0.7708], ["Al", 0.5283, 0.4668, 0.6086], ["Al", 0.3049, 0.836, 0.7126], ["Al", 0.1484, 0.6521, 0.9308], ["Al", 0.1998, 0.2959, 0.5202], ["Al", 0.2683, 0.5278, 0.7319], ["Al", 0.2355, 0.8789, 0.8732], ["Al", 0.9991, 0.8469, 0.9305], ["O", 0.5102, 0.1127, 0.8759], ["Al", 0.2049, 0.0521, 0.793], ["O", 0.2604, 0.2304, 0.6623], ["N", 0.7175, 0.9001, 0.6801], ["O", 0.0229, 0.4768, 0.8039], ["N", 0.0491, 0.2723, 0.536], ["Al", 0.4946, 0.6931, 0.7635], ["O", 0.6368, 0.1322, 0.4426], ["Al", 0.8445, 0.2755, 0.714]]}, "definitions": "The barrier for holes is the channel's valence edge less the insulator's, and that for electrons is the insulator's conduction edge less the channel's. By our own rule, the glass's valence edge passes over one filled level for every 20 anions, which in oxides usually puts it 0.2 to 0.7 eV under the highest, and with nitrogen can put it further. Its conduction edge passes over up to as many empty levels that are spread over fewer than ten atoms.", "notes_on_the_results": {"why_null": "Most of this design's stacks have no gap, so charge can cross their interfaces and pin the line-up. The mean barriers are left null, as are those of each stack with no gap."}, "run_times": ["r²SCAN and HSE06 on the channel's crystal in our DFT code (8 atoms): 44 s on 16 vCPUs (Intel Xeon).", "melt, quench and vibrations of the glass with PET-MAD, 6 runs (135 atoms): 2,981 to 3,969 s each on 4 vCPUs (AMD EPYC).", "r²SCAN relaxation of the glass in our DFT code, 6 runs (135 atoms): 101 to 313 s each on 16 vCPUs (AMD EPYC, Intel Xeon).", "levels of the glass in our DFT code, once with HSE06 and twice with dielectric-dependent PBE0, 6 runs (135 atoms): 125 to 267 s each on 16 vCPUs (AMD EPYC).", "melt and quench of the insulator on the channel with PET-MAD, 10 runs (273 atoms): 662 to 1,898 s each on 16 vCPUs (AMD EPYC, Intel Xeon).", "r²SCAN relaxation of the stack in our DFT code, 10 runs (273 atoms): 222 to 711 s each on 16 vCPUs (AMD EPYC, Intel Xeon)."]}